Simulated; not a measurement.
{"formula": "LiSO3Cl", "space_group": "C2/m", "property": "phonon spectrum", "method": {"name": "harmonic phonons by finite displacements in r²SCAN+rVV10", "program": "The DFT code for the forces and phonopy 4.13 for the interpolation, with our own scripts for the force constants and sums", "known_error": "In our tests of r²SCAN on insulators without moments, the highest optical frequency at Γ, without any longitudinal shift, was typically 1.3% from the measured one (91 crystals) and the entropy at 298 K 1.2% (62), with nine in ten within about 6 and 4%, but one soft polar mode was 30% too low."}, "notes": ["The force constants are from frozen waves at 6 distinct wavevectors, on a superlattice that is at least 11 Å across. 2 further waves were calculated apart, and the interpolation doesn't use them.", "The LO–TO splitting is from Born charges and ε∞ found by perturbation theory with r²SCAN.", "The optical frequencies at Γ are without the shift of the longitudinal modes.", "The sums over the modes are given whether or not the crystal survives to each temperature, and leave out anharmonicity and thermal expansion.", "An instability between the calculated wavevectors could be missed, as could a weak one to a uniform strain.", "The Debye temperature is that of a Debye spectrum with the same mean frequency, and can lie far from the usual one, which rests on the sound waves.", "Wavevectors q are in the reciprocal axes of the conventional cell.", "The remaining notes are on the crystal's structure and ground state.", "The gap in r²SCAN+rVV10 is typically 20 to 30% too narrow, by our tests."], "caution": "Some of these results are doubtful; see the notes after them.", "values": {"has_imaginary_modes": null, "highest_frequency_cm-1": 1370, "optical_frequencies_at_gamma_cm-1": [19, 55, 72, 81, 93, 113, 122, 123, 127, 274, 280, 296, 303, 320, 326, 394, 396, 442, 452, 455, 457, 543, 552, 567, 589, 590, 600, 1068, 1081, 1234, 1242, 1315, 1319], "highest_longitudinal_frequency_at_gamma_cm-1": 1370, "frequencies_at_zone_boundary_cm-1": {"q = (1/2, 1/2, 1/2)": [27, 41, 51, 60, 70, 83, 84, 96, 102, 128, 137, 157, 272, 285, 294, 301, 330, 356, 379, 383, 424, 446, 459, 466, 537, 542, 585, 588, 625, 647, 1072, 1088, 1250, 1250, 1314, 1340], "q = (1, 0, 1/2)": [38, 39, 76, 77, 81, 83, 91, 111, 111, 124, 126, 168, 263, 268, 320, 326, 336, 347, 378, 380, 383, 419, 468, 479, 529, 536, 586, 609, 634, 641, 1076, 1083, 1233, 1290, 1302, 1345], "q = (1, 0, 0)": [44, 47, 49, 58, 71, 82, 84, 108, 114, 123, 132, 171, 261, 262, 321, 330, 340, 352, 379, 391, 391, 419, 488, 497, 531, 538, 587, 598, 603, 605, 1072, 1078, 1230, 1293, 1300, 1345], "q = (1/2, 1/2, 0)": [46, 47, 50, 65, 66, 71, 76, 89, 93, 116, 138, 155, 269, 279, 301, 306, 336, 362, 387, 387, 429, 445, 459, 468, 538, 542, 582, 593, 600, 611, 1073, 1078, 1247, 1254, 1314, 1354], "q = (0, 0, 1/2)": [50, 52, 53, 61, 72, 74, 76, 82, 106, 112, 122, 127, 276, 290, 292, 297, 313, 362, 388, 403, 444, 456, 457, 459, 544, 557, 566, 594, 627, 653, 1083, 1102, 1232, 1246, 1317, 1318]}, "dispersion_cm-1": {"(ζ, 0, 0)": {"ζ = 0": [0, 0, 0, 19, 55, 73, 81, 93, 113, 122, 123, 127, 274, 296, 301, 303, 320, 327, 396, 411, 442, 455, 457, 496, 545, 552, 567, 589, 590, 600, 1072, 1081, 1242, 1291, 1315, 1319], "ζ = 1/2*": [28, 33, 49, 56, 71, 72, 79, 104, 112, 122, 124, 145, 265, 281, 305, 313, 320, 355, 393, 397, 409, 450, 473, 491, 536, 549, 577, 592, 596, 604, 1073, 1078, 1236, 1293, 1306, 1334], "ζ = 1": [44, 47, 49, 58, 71, 82, 84, 108, 114, 123, 132, 171, 261, 262, 321, 330, 340, 352, 379, 391, 391, 419, 488, 497, 531, 538, 587, 598, 603, 605, 1072, 1078, 1230, 1293, 1300, 1345]}, "(0, ζ, 0)": {"ζ = 0": [0, 0, 0, 19, 55, 72, 81, 93, 113, 122, 123, 134, 274, 280, 302, 303, 320, 326, 394, 396, 442, 452, 457, 504, 543, 552, 580, 589, 590, 600, 1068, 1081, 1234, 1242, 1315, 1370], "ζ = 1/2*": [19, 51, 52, 53, 63, 76, 81, 92, 106, 123, 124, 158, 263, 278, 310, 317, 328, 338, 388, 393, 421, 435, 462, 499, 536, 536, 590, 594, 598, 600, 1069, 1080, 1234, 1264, 1310, 1361], "ζ = 1": [44, 47, 49, 58, 71, 82, 84, 108, 114, 123, 132, 171, 261, 262, 321, 330, 340, 352, 379, 391, 391, 419, 488, 497, 531, 538, 587, 598, 603, 605, 1072, 1078, 1230, 1293, 1300, 1345]}, "(0, 0, ζ)": {"ζ = 0": [0, 0, 0, 19, 55, 72, 81, 93, 113, 122, 123, 127, 274, 296, 296, 303, 320, 358, 394, 396, 442, 455, 457, 463, 543, 552, 567, 590, 600, 659, 1081, 1102, 1235, 1242, 1315, 1319], "ζ = 1/4*": [28, 32, 36, 49, 65, 74, 75, 89, 110, 118, 123, 127, 275, 293, 294, 300, 316, 360, 390, 401, 443, 455, 457, 461, 543, 555, 566, 592, 613, 657, 1082, 1102, 1233, 1245, 1316, 1319], "ζ = 1/2": [50, 52, 53, 61, 72, 74, 76, 82, 106, 112, 122, 127, 276, 290, 292, 297, 313, 362, 388, 403, 444, 456, 457, 459, 544, 557, 566, 594, 627, 653, 1083, 1102, 1232, 1246, 1317, 1318]}}, "density_of_states": {"bin_width_cm-1": 100, "percent_of_modes": [22, 12, 7, 16, 11, 11, 6, 0, 0, 0, 6, 0, 6, 6]}, "mean_frequency_cm-1": 451, "mean_frequency_by_element_cm-1": {"Li": 388, "S": 641, "Cl": 173, "O": 503}, "debye_temperature_of_the_mean_frequency_K": 866, "widest_gap_cm-1": 409, "branch_groups": [{"branches": 12, "range_cm-1": [0, 171], "kinetic_energy_percent": {"O": 50, "Cl": 33, "S": 15}}, {"branches": 12, "range_cm-1": [260, 504], "kinetic_energy_percent": {"Li": 42, "O": 38, "Cl": 16}}, {"branches": 2, "range_cm-1": [529, 557], "kinetic_energy_percent": {"O": 66, "S": 22, "Li": 11}}, {"branches": 4, "range_cm-1": [566, 659], "kinetic_energy_percent": {"O": 50, "S": 38, "Li": 10}}, {"branches": 2, "range_cm-1": [1068, 1105], "kinetic_energy_percent": {"O": 89, "S": 10}}, {"branches": 4, "range_cm-1": [1230, 1370], "kinetic_energy_percent": {"O": 58, "S": 42}}], "zero_point_energy_meV_per_atom": 84.0, "vibrational_free_energy_meV_per_atom": {"50 K": 83, "100 K": 80, "200 K": 67, "298 K": 47, "600 K": -46, "1000 K": -222}, "vibrational_entropy_J_per_K_mol_atoms": {"50 K": 3.7, "100 K": 8.4, "200 K": 16.2, "298 K": 22.5, "600 K": 36.2, "1000 K": 47.9}, "isochoric_heat_capacity_J_per_K_mol_atoms": {"50 K": 5.2, "100 K": 8.7, "200 K": 14.0, "298 K": 17.3, "600 K": 21.7, "1000 K": 23.6}, "isochoric_specific_heat_at_298_K_J_per_g_K": 0.845, "mean_on_site_force_constant_N_per_m": {"Li": 68, "S": 1194, "Cl": 110, "O": 404}, "rms_displacement_along_one_axis_at_298_K_Å": null, "rms_displacement_along_one_axis_at_0_K_Å": null, "rms_displacement_by_axis_at_298_K_Å": null}, "structure": {"cell": {"a": 8.715, "b": 7.554, "c": 5.845, "beta": 93.71}, "sites": [["Li", "4g", 0, 0.1918, 0], ["S", "4i", 0.2942, 0, 0.2192], ["Cl", "4i", 0.283, 0, 0.567], ["O", "4i", 0.1325, 0, 0.1334], ["O", "8j", 0.1271, 0.3384, 0.8309]], "relaxed_in": "r²SCAN+rVV10", "starting_structure": "a calculated one, made by putting other elements into a structure from the Materials Project or the Crystallography Open Database and relaxing it with the learned potential PET-OMat"}, "ground_state": {"method": "r²SCAN+rVV10", "program": "dft", "energy_above_hull_meV_per_atom": 0, "magnetic_order": "none"}, "notes_on_the_results": {"notes": ["No mode is imaginary at the wavevectors that were calculated. Between them the interpolation dips to 28i cm⁻¹ in a few modes, which is probably its own error. Calculated directly at q = (1/2, 0, 1/4), where it gave 28i, the lowest mode is 26 cm⁻¹. At its other dips, calculated directly, the lowest mode is 16 cm⁻¹ at q = (1/4, 0, 0) and 17 cm⁻¹ at q = (0, 1/4, 0).", "The zone's boundary is listed only where a wave doubles the cell. The softest mode there has 43% of its kinetic energy on Cl, 33% on O and 20% on S.", "The displacements are unsettled and may be far off, and the sums at 50 to 200 K are less sure than the rest, since they rest on the longest waves, which the interpolation makes too soft.", "A mode at Γ or on the zone's boundary is too soft, beside the calculation's noise, to be sure of its frequency or that it's real.", "The dispersion's lines are in the reciprocal axes of the conventional cell, and run from Γ up to the wave that doubles the primitive cell. A point with * is interpolated, which is least sure for the lowest branches, and can make a real mode imaginary. At ζ = 0 the longitudinal modes have their shift for that direction. Here the interpolation may well make the lowest modes too soft.", "The remaining notes are on the crystal's structure and ground state.", "The crystal's relaxation moved far from the starting structure."]}, "run_times": {"this_property": ["r²SCAN+rVV10 single point, 26 runs (12 atoms): from 14 s to 25 s (both of those: 4×4×4 k-mesh) on 4 vCPUs (Intel Xeon), summing to 8.2 min.", "r²SCAN+rVV10 single point, 101 runs: from 8 s (24 atoms, 32 k-points) to 84 s (96 atoms, 12 k-points) on 16 vCPUs, summing to 35 min.", "r²SCAN DFPT permittivity and Born charges with their ground state (12 atoms, 48 k-points, further k-points of its own for the field's response): 20 s on 16 vCPUs (Intel Xeon).", "phonopy, phonon spectrum and thermal properties from given force constants (12 atoms): 7 s on 4 vCPUs (Intel Xeon).", "phonopy, phonon density of states from given force constants (12 atoms): 4 s on 4 vCPUs (Intel Xeon).", "phonopy, phonon dispersion from given force constants (12 atoms): 1 s on 4 vCPUs (Intel Xeon).", "Together these used 9.9 vCPU-hours."]}}